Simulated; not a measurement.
{"formula": "Cu2SiSeS2", "space_group": "Imm2", "property": "piezoelectric response", "method": {"name": "r²SCAN, from the Berry phases and stresses of strained cells, the Born charges and the vibrations at Γ, at 0 K", "program": "dft", "known_error": "In our tests of r²SCAN on three crystals like wurtzite, d₃₃ was 2 to 20% from the measured one, and a soft crystal's coefficients, or those whose electrons' and atoms' parts largely cancel, can be much further off."}, "notes": ["The coefficients are the independent ones of one domain, in Voigt's notation, with x along a and y in the plane of a and b. e is for a held strain, and d for a free crystal.", "The remaining notes are on the crystal's structure and ground state.", "r²SCAN puts Cu's and Ag's filled d levels too high, so such a compound's gap is typically 0.6 to 1.1 eV too narrow, and can close."], "caution": "Some of these results are doubtful; see the notes after them.", "values": {"largest_longitudinal_e_C_per_m2": 0.09, "largest_longitudinal_d_pC_per_N": 1.0, "largest_shear_d_pC_per_N": 2.3, "size_of_hydrostatic_d_pC_per_N": 0.0, "largest_longitudinal_g_mV_m_per_N": 9.9, "largest_thickness_coupling_k2_percent": 0.1, "largest_shear_thickness_coupling_k2_percent": 0.2, "largest_clamped_film_e31f_C_per_m2": 0.12, "largest_harvesting_figure_GPa": 0.1, "e_C_per_m2": {"e15": 0.1, "e24": 0.01, "e31": 0.05, "e32": -0.01, "e33": -0.04}, "d_pC_per_N": {"d15": 2.3, "d24": 0.2, "d31": 0.7, "d32": 0.1, "d33": -0.9}, "elastic_constants_GPa": {"C11": 137, "C12": 40.8, "C13": 68.4, "C22": 145, "C23": 63.2, "C33": 112, "C44": 50.4, "C55": 45.6, "C66": 22.7}}, "structure": {"cell": {"a": 3.745, "b": 11.058, "c": 5.369}, "sites": [["Cu", "4d", 0, 0.3253, 0], ["Si", "2a", 0, 0, 0.0604], ["Se", "2b", 0, 0.5, 0.2856], ["S", "4d", 0, 0.1631, 0.2633]], "relaxed_in": "r²SCAN", "starting_structure": "a calculated one, made by putting other elements into a structure from the Materials Project or the Crystallography Open Database and relaxing it with the learned potential PET-OMat"}, "ground_state": {"method": "r²SCAN", "program": "dft", "energy_above_hull_meV_per_atom": 4, "magnetic_order": "none"}, "notes_on_the_results": {"notes": ["The longitudinal e is largest in size along (x, y, z) = (0.84, 0.00, 0.54), at +0.09 C/m². Of that, +0.72 comes from the electrons with the atoms held, and −0.63 from the atoms' shifts, to which the vibration at 286 cm⁻¹ (65% Si, 17% S and 14% Se, by kinetic energy) gives −0.45.", "A plate's most nearly longitudinal thickness vibration has a coupling k² of up to 0.1%, with the plate's normal along (x, y, z) = (0.84, 0.00, 0.54). Along it, the static permittivity with the cell held is 11.7, and the stiffness against stretching is 144 GPa. A shear thickness vibration's k² is up to 0.2%, with the normal along a.", "In a film that its substrate holds in the plane, the transverse coefficient e₃₁,f, which is the charge on its faces for a stretch in the plane, is up to 0.12 C/m² in size, with the film's normal along (x, y, z) = (0.81, 0.00, 0.59). The harvesting figure e₃₁,f²/ε is up to 0.1 GPa, with the normal along (x, y, z) = (0.80, 0.00, 0.60), where the film's relative permittivity is 11.5.", "In size, the largest longitudinal d is 1.0 pC/N, along (x, y, z) = (0.86, 0.00, 0.51). The largest voltage coefficient g of a plate with electrodes on its faces, which is d over the free crystal's permittivity, both along its normal, is 9.9 mV m/N, along c. The largest shear coefficient of any cut is 2.3 pC/N in size, with the field along a, and the shear in a plane that contains the field. The hydrostatic coefficient, which is the polarisation that an equal pressure on all sides gives, is 0.0 pC/N in size. For a field along the polar axis, in whichever sense gives the larger result, the least of the three principal strain coefficients is −0.7 pC/N. That is no further from zero than its error of 0.8 pC/N, so its sign isn't settled.", "The electrons' and the atoms' parts largely cancel, so e and the figures that follow from it are rough."]}, "run_times": {"this_property": ["r²SCAN DFPT Γ-point phonons, permittivity and Born charges with their ground state (6 atoms, 320 k-points, 2,592-point k-mesh for the field's response in a reduced basis): 16 min on 16 vCPUs (Intel Xeon).", "r²SCAN single point with Berry-phase polarisation (6 atoms, 12×12×12 k-mesh): 52 s on 4 vCPUs (AMD EPYC).", "r²SCAN single point with Berry-phase polarisation, 6 runs (6 atoms, 12×12×12 k-mesh): 46 to 52 s each on 16 vCPUs (AMD EPYC), summing to 4.9 min.", "Together these used 5.5 vCPU-hours."]}}